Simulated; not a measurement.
{"formula": "V6CoGa", "space_group": "Pm-3", "property": "surface energy and work function", "of": {"face": "(1 0 0)", "terminations": ["half a plane of V, with V2Co at 1.14 Å beneath it as cut", "half a plane of V, with V2Ga at 1.20 Å beneath it as cut"]}, "method": {"name": "r²SCAN on a slab", "program": "dft", "known_error": "In our r²SCAN tests, work functions were 0.2 eV too low on average and up to 0.7 (37 faces of 16 crystals), and five elements' mean surface energies within 21% of measurement; compounds' are untested."}, "notes": ["The slab has no spin, so any moment that Co would take up at the face is left out.", "The surface stress is rough: in our test on one face of a metal, it went from 0.8 to 1.9 N/m with the mesh and the thickness.", "The cut leaves half of one plane on each side, and a face that ends in a whole plane can have very different values.", "The cut breaks 41.1 V–V (2.27 to 2.87 Å), 13.7 V–Co (2.60 Å) and 13.7 V–Ga (2.63 Å) bonds per nm², for the two new faces together.", "The slab's two sides differ, so its energy and stress are their means, and any pair of numbers is in the order of the terminations.", "The slab is bare and stoichiometric. A learned potential (PET-OMat) chose its cut and starting positions, from which r²SCAN relaxed it, with its middle held. A reconstruction may have been missed, and no other thickness was tried.", "The remaining notes are on the crystal's structure and ground state.", "r²SCAN puts the magnetic metals Cr, Fe and Co too low in energy beside many of their compounds, so one that has been made can seem unstable, most of all where that element is among its competing phases."], "values": {"mean_surface_energy_J_per_m2": 2.77, "work_function_eV": [4.28, 4.2], "mean_tensile_surface_stress_averaged_over_directions_N_per_m": 2.7, "outer_atoms_move_out_from_slab_middle_A": [{"V": -0.07}, {"V": -0.19}]}, "structure": {"cell": {"a": 4.681}, "sites": [["V", "6f", 0.2428, 0, 0.5], ["Co", "1a", 0, 0, 0], ["Ga", "1b", 0.5, 0.5, 0.5]], "relaxed_in": "r²SCAN", "starting_structure": "a calculated one from the Open Quantum Materials Database", "slab": {"atoms": 48, "thickness_A": 14.0, "surface_cell": {"a": 4.68, "b": 9.36, "gamma": 90.0}}}, "ground_state": {"method": "r²SCAN", "program": "dft", "energy_above_hull_meV_per_atom": 37, "magnetic_order": "none"}, "notes_on_the_results": {"notes": ["Another cut of this face gives 2.67 J/m², as the mean of its two sides."]}, "run_times": {"this_property": ["The learned potential PET-OMat, first guess at the structure, which DFT may not use (8 atoms): 9 s on 4 vCPUs (AMD EPYC).", "The learned potential PET-OMat, screening and relaxations of candidate slabs, 3 runs (at most 112 atoms): from 52 s (1 face) to 4.2 min (9 faces) on 16 vCPUs (AMD EPYC), summing to 5.9 min.", "r²SCAN relaxation in a fixed cell, 7 runs (cell with vacuum): from 27 s (32 atoms, 36 k-points, 6 steps) to 6.2 min (64 atoms, 24 k-points, 6 steps) on 16 vCPUs, summing to 15 min.", "r²SCAN single point, 10 runs: from 20 s (16 atoms, 1,008 k-points) to 3.7 min (64 atoms, 60 k-points, cell with vacuum) on 16 vCPUs, summing to 13 min.", "r²SCAN single point, 3 runs (8 atoms): from 72 s (2,016 k-points) to 2.8 min (1,944 k-points) on 4 vCPUs (Intel Xeon), summing to 5.8 min.", "Together these used 9.6 vCPU-hours.", "These runs were for 7 cuts of its faces together."]}}